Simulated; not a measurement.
{"formula": "Ca2ScGaO", "space_group": "P4/mmm", "property": "Bader charges", "method": {"name": "r²SCAN, with Bader's analysis of the density", "program": "our DFT code", "known_error": "In our tests on over 100 crystals, our DFT code's and VASP's mean charges of an element differed by 0.01 e in the median, and by about 0.3 e at most, in perchlorates, where our DFT code's match a calculation with all the electrons."}, "notes": ["A Bader charge is not an oxidation state: in a salt it's usually smaller, and in an alloy it also counts how the atoms share the space.", "Our own script averages the atoms' charges, and gives any maximum of the density on a bond between two like atoms of a non-metal or metalloid to those atoms.", "Electrons between the atoms, as in an electride, count as an atom's unless the density has a maximum there."], "caution": "The crystal's structure or ground state is in some doubt; see the notes after the results.", "values": {"mean_charges_e": {"Ca": 1.3, "Sc": 1.37, "Ga": -2.43, "O": -1.55}, "mean_basin_volumes_Å3": {"Ca": 13.7, "Sc": 14.7, "Ga": 41.9, "O": 14.0}}, "structure": {"cell": {"a": 4.669, "c": 4.493}, "sites": [["Ca", "2e", 0, 0.5, 0.5], ["Sc", "1a", 0, 0, 0], ["Ga", "1c", 0.5, 0.5, 0], ["O", "1b", 0, 0, 0.5]], "relaxed_in": "r²SCAN", "starting_structure": "a calculated one from the Alexandria database"}, "ground_state": {"method": "r²SCAN", "program": "our DFT code", "energy_above_hull_meV_per_atom": 81, "magnetic_order": "none"}, "notes_on_the_results": {"notes": ["The remaining notes are on the crystal's structure and ground state.", "The ground state's bands, in r²SCAN, touch or overlap only slightly, and that functional can close a real gap."]}, "run_times": {"this_property": ["Our DFT code, r²SCAN single point with Bader charges (5 atoms, 896 k-points): 20 s on 4 vCPUs (Intel Xeon)."]}}